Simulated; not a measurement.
{"film": "amorphous In–Ga–Zn oxide (In:Ga:Zn = 5:1:6)", "defect": "an oxygen vacancy", "method": "Plane-wave PAW DFT in VASP 6.6.1, with the potentials In_d, Ga_d_GW, Zn, O and H, at 450 eV, in a periodic amorphous cell of about 72 metal atoms, made self-consistent at the one k-point (¼, ¼, ¼). Each run begins with a rough one in PBEsol, which in a charged cell gives a BRMIX warning, as it starts from neutral atoms. Every run is a single point at a structure that r²SCAN relaxed in our DFT code, in a cell that a learned potential had quenched. A defect's structure is a minimum from a search about one site. It needn't be the lowest there, nor its charge the stable one. The cell has one defect for about 100 O, and a uniform background cancels any charge. Its O are matched to the perfect film's by the least movement, which also names any vacant site, and a distance from the defect is from the nearest of that site and its H. r²SCAN and LAK are meta-GGAs, and HSE06 is a screened hybrid. A hyperfine coupling, as ESR or ENDOR sees it, is between the cell's one unpaired electron and a nucleus, with the atoms at rest, scalar relativity and no spin–orbit coupling. It has an isotropic (Fermi contact) part and a dipolar one, and its principal values include both. The core's polarisation is included for O, and left out for the metals. The nuclear g-factors are 5.586 for ¹H, −0.758 for ¹⁷O, 1.231 for ¹¹⁵In, 1.344 for ⁶⁹Ga and 0.350 for ⁶⁷Zn, from PySCF's table. An atom's spin is that within its own sphere, so the atoms' spins add up to less than one, and H's small sphere holds only about 37% of a neutral H atom's. The spread is the share of the atoms over which the spin lies, by the participation ratio of their spins' sizes. The pattern's standard deviation is that in field of all the ESR lines together, resolved splittings included, from the couplings of all the cell's In, Ga and H, taken as those isotopes, over all directions, at a g of 2 and in a much greater field. It isn't one line's width, and where one nucleus gives most of it, ESR may see separate lines. In, Ga and Zn count as bonded to O within 2.65, 2.35 and 2.5 Å, and to H within 2.45, 2.2 and 2.25, and H to O within 1.3.", "film's_making": "The film is modelled by 7 cubic, periodic and stoichiometric cells of 162 atoms, with no surface and no hydrogen of their own. A learned potential cooled each from a melt, at 10 K/ps from 1,900 to 700 K, at no pressure. 1 more of this film's cells was dropped for beginning to crystallise. r²SCAN relaxed the cells to zero pressure, though a cube keeps a shear stress of about 1 GPa, and aged them: it put a vacancy (neutral, and +2) or a proton at each O, or a hydride beside each metal atom, relaxed, undid that and relaxed again, and kept any form that was over 0.04 eV lower with no O–O or metal–metal bond. A wider search can still find lower ones. A sputtered or ALD film isn't made so, and its structure may differ.", "known_errors": "Such a form is almost never the stable one, and many sites have none. Of about 2,100, 99% lay over the mean of the two neighbouring charges in HSE06, and a neutral H atom by 1.7 to 3.2 eV. In eight small radicals in r²SCAN, each element's largest principal values were on average within 3% of those of PySCF with all electrons. In another, whose spin lies in a p orbital of O, r²SCAN's isotropic part there was 50% too large, and HSE06's 4%. At a Zn with spin in its d shell, the core's term that is left out can exceed the isotropic coupling. In six defects' cells in r²SCAN, four k-points moved the largest isotropic coupling by at most 3%, though in three the gap closed, so a larger cell, which wasn't tried, might not hold the electron so. LAK's and HSE06's values are at r²SCAN's structure, and would differ at their own. No second code has repeated a film.", "lab_check": "Against the largest principal values at ten nuclei, of interstitial Zn in ZnSe, H in CaF₂, muonium in MgO and the radicals ZnH, GaO and InO, HSE06's median miss was 5%, with eight within 30%, which passes our bars of 15% and three quarters. r²SCAN's was 5%, and LAK's 6%. But the only Ga and In among them, in GaO and InO, were 46 and 68% too small in HSE06, 30 and 44% in r²SCAN, and 10 and 12% in LAK. We found no measured coupling of a vacancy, or in a film.", "series": "Hyperfine couplings: oxygen vacancies in amorphous In–Ga–Zn oxide (In:Ga:Zn = 5:1:6)", "cell": {"name": "cell 4, site 115", "atoms_with_no_defect": "In30 Ga6 Zn36 O90", "side_Å": 12.75, "film's_density_g/cm³": 6.14}, "charge": "+1", "metals_about_the_vacant_site_in_the_perfect_film": "InGaZn2", "atoms_within_4_Å_of_the_defect_or_described_below,_by_their_numbers_in_this_cell,_xyz_in_Å": "the vacant site: 0.00 0.00 0.00; Ga 32: 1.79 0.60 0.31; In 0: -0.45 -0.38 -1.86; Zn 65: -1.30 1.40 0.41; O 79: 0.58 2.02 0.80; O 123: 2.17 -1.20 0.49; O 141: -2.23 -0.08 1.34; Zn 55: 0.91 -2.63 0.04; O 72: -0.60 -2.47 -1.16; Zn 67: -0.99 -1.04 2.57; O 91: -0.49 -2.58 1.56; O 98: 2.55 1.32 -1.16; O 151: -2.51 -0.42 -1.83; O 157: 0.54 -0.04 3.24; O 148: -2.02 2.47 -1.11; O 111: -0.27 1.48 -3.03; O 101: 2.83 1.01 1.86; Zn 66: -3.43 -0.85 -0.17; O 135: 0.86 -1.25 -3.27; In 12: 1.13 1.90 2.95; Zn 53: 1.68 1.81 -2.91; O 84: -2.01 2.69 1.87; In 19: 1.35 3.82 -0.22", "about_this_form": ["In r²SCAN this form's highest filled level lies over the conduction edge or within 0.6 eV of it, so in a larger cell the band may take its electrons."], "electrons": "one more than O²⁻, OH⁻, H⁻ and H₂ need", "energy_over_the_mean_of_the_two_neighbouring_charges'_forms_in_HSE06_in_dft,_which_is_positive_if_this_form_is_never_the_stable_one_eV": 0.05, "spin's_spread": {"r²SCAN": 0.072, "LAK": 0.063, "HSE06": 0.053}, "atom_with_the_most_spin_in_its_sphere": {"r²SCAN": "In 0", "LAK": "In 0", "HSE06": "In 0"}, "nuclei,_which_are_any_H_and_the_atoms_with_the_most_spin_or_contact_density": [{"nucleus": "¹¹⁵In of atom 0", "neighbours": "O at 2.06, 2.11, 2.20 and 2.21 Å; nearest metal Zn at 3.02 Å", "from_the_defect_Å": 1.96, "in_the_perfect_film": "O at 2.04, 2.09, 2.09, 2.18 and 2.20 Å; nearest metal Zn at 3.16 Å", "moved_from_there_Å": 0.17, "spin_in_s,_p_and_d": {"r²SCAN": "0.074 0.074 0.009", "LAK": "0.080 0.087 0.006", "HSE06": "0.092 0.079 0.010"}, "isotropic_coupling_MHz": {"r²SCAN": 2236, "LAK": 2316, "HSE06": 2520}, "principal_values_MHz": {"r²SCAN": [2156, 2158, 2395], "LAK": [2225, 2229, 2495], "HSE06": [2429, 2432, 2698]}}, {"nucleus": "¹⁷O of atom 111", "neighbours_(and_how_many_O_each_metal_has)": "Zn at 1.95 Å (4 O), Zn at 1.98 Å (4 O), Zn at 2.04 Å (5 O), In at 2.21 Å (4 O)", "from_the_defect_Å": 3.39, "in_the_perfect_film": "Zn at 1.95 Å (4 O), Zn at 1.98 Å (4 O), Zn at 2.08 Å (5 O), In at 2.20 Å (5 O)", "moved_from_there_Å": 0.07, "spin_in_s,_p_and_d": {"r²SCAN": "0.004 0.043 0.000", "LAK": "0.004 0.045 0.000", "HSE06": "0.005 0.044 0.000"}, "isotropic_coupling_MHz": {"r²SCAN": -39.1, "LAK": -40.3, "HSE06": -42.6}, "principal_values_MHz": {"r²SCAN": [-30.6, -31.1, -55.7], "LAK": [-31.9, -32.3, -56.7], "HSE06": [-33.6, -34.0, -60.3]}}, {"nucleus": "¹⁷O of atom 72", "neighbours_(and_how_many_O_each_metal_has)": "Zn at 1.92 Å (4 O), Zn at 1.94 Å (4 O), In at 2.20 Å (4 O), In at 2.30 Å (6 O)", "from_the_defect_Å": 2.79, "in_the_perfect_film": "Zn at 1.91 Å (4 O), Zn at 1.94 Å (4 O), In at 2.18 Å (5 O), In at 2.32 Å (6 O)", "moved_from_there_Å": 0.09, "spin_in_s,_p_and_d": {"r²SCAN": "0.004 0.040 0.000", "LAK": "0.004 0.043 0.000", "HSE06": "0.005 0.041 0.000"}, "isotropic_coupling_MHz": {"r²SCAN": -38.6, "LAK": -40.0, "HSE06": -41.0}, "principal_values_MHz": {"r²SCAN": [-30.7, -30.8, -54.3], "LAK": [-32.2, -32.2, -55.5], "HSE06": [-32.8, -32.9, -57.3]}}, {"nucleus": "⁶⁹Ga of atom 32", "neighbours": "O at 1.80, 1.85, 1.91 and 1.93 Å; nearest metal In at 3.02 Å", "from_the_defect_Å": 1.91, "in_the_perfect_film": "O at 1.81, 1.85, 1.93, 1.95 and 2.09 Å; nearest metal In at 3.02 Å", "moved_from_there_Å": 0.08, "spin_in_s,_p_and_d": {"r²SCAN": "0.007 0.014 0.009", "LAK": "0.006 0.013 0.010", "HSE06": "0.007 0.016 0.010"}, "isotropic_coupling_MHz": {"r²SCAN": 138, "LAK": 115, "HSE06": 132}, "principal_values_MHz": {"r²SCAN": [123, 125, 166], "LAK": [98, 100, 147], "HSE06": [116, 118, 161]}}, {"nucleus": "⁶⁷Zn of atom 65", "neighbours": "O at 1.98, 2.00, 2.02 and 2.07 Å; nearest metal Zn at 2.71 Å", "from_the_defect_Å": 1.96, "in_the_perfect_film": "O at 2.00, 2.00, 2.06, 2.11 and 2.14 Å; nearest metal Zn at 2.68 Å", "moved_from_there_Å": 0.15, "spin_in_s,_p_and_d": {"r²SCAN": "0.007 0.008 0.011", "LAK": "0.006 0.008 0.011", "HSE06": "0.008 0.010 0.009"}, "isotropic_coupling_MHz": {"r²SCAN": 31.2, "LAK": 25.2, "HSE06": 35.3}, "principal_values_MHz": {"r²SCAN": [27.4, 28.8, 37.3], "LAK": [21.0, 22.5, 32.1], "HSE06": [31.5, 32.7, 41.6]}}, {"nucleus": "¹¹⁵In of atom 19", "neighbours": "O at 2.10, 2.12, 2.13, 2.19 and 2.21 Å; nearest metal Zn at 2.97 Å", "from_the_defect_Å": 4.06, "in_the_perfect_film": "O at 2.08, 2.11, 2.13, 2.13 and 2.17 Å; nearest metal Zn at 2.94 Å", "moved_from_there_Å": 0.1, "spin_in_s,_p_and_d": {"r²SCAN": "0.003 0.001 0.000", "LAK": "0.003 0.001 0.000", "HSE06": "0.003 0.001 0.000"}, "isotropic_coupling_MHz": {"r²SCAN": 100, "LAK": 77, "HSE06": 90}, "principal_values_MHz": {"r²SCAN": [98, 98, 103], "LAK": [75, 75, 80], "HSE06": [88, 88, 93]}}], "ESR_pattern's_standard_deviation_mT": {"whole": {"r²SCAN": 230.8, "LAK": 238.6, "HSE06": 259.6}, "without_the_nucleus_that_adds_most": {"r²SCAN": 21.7, "LAK": 16.8, "HSE06": 18.8}}, "run_times": ["r²SCAN single point with spin, and hyperfine couplings, in VASP (161 atoms): 2,342 s on 16 vCPUs (AMD EPYC).", "LAK single point with spin, and hyperfine couplings, in VASP (161 atoms): 2,112 s on 16 vCPUs (Intel Xeon).", "HSE06 single point with spin, and hyperfine couplings, in VASP (161 atoms): 4,598 s on 32 vCPUs (Intel Xeon)."]}